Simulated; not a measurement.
{"material": "amorphous SiO₂/largely crystalline HfO₂ with an oxide layer of 75% Tb and 25% P", "family": "dipole layers between amorphous silica and largely crystalline hafnia", "design": {"dopant": "Tb", "codopant": "P", "share": 25}, "added_cations_1e14_per_cm2": {"P": 1.81, "Tb": 5.44}, "method": "Learned potentials made this structure. NEP89 quenched the two films, and PET-MAD relaxed them, and then, with every mass set to 25 u, melted the middle of the stack at 5000 K, held it at 3200 K for 4.5 ps, cooled it to 1400 K in 9 ps and then to 100 K, and relaxed it. r²SCAN in our DFT code at 500 eV (PAW, Γ point, dipole correction) then relaxed it for up to 12 steps, towards 0.12 eV/Å. Atoms tagged 0 stayed where the potentials put them, and those tagged 2 moved as one body. The undoped stacks' and crystalline oxides' values were calculated beforehand in our DFT code, with the same PAW files. A threshold shift is the vacuum step of a blank, which is the same stack with a layer of HfO₂, less this stack's. The learned potential is poor for open 4f shells, so it melted Y in place of Tb, and only the DFT relaxation tells the two apart. There Tb is trivalent, with its 4f electrons held in the core, so their levels are left out of the gap. In trials with P alone, no chain of bonds joined the silica to the hafnia in 3 of 16 cells. The shift of such a cell is that of two separate faces with the oxide between them, and not of a bonded gate stack.", "check_against_measurements": "This method missed its check: for six elements, differences between mean shifts were 0.32 V off, where 0.25 was allowed and predicting no change gives 0.44. That supports a large change's direction, and not its size. The other quantities are unchecked. No measured shift was compared for P. No measured shift was compared for Tb.", "limits": "There is no silicon channel, gate metal or fixed charge, and the layer was put at the interface by hand. The potentials have no explicit long-range electrostatics. PET-MAD's energies favour large dipoles more than r²SCAN's do, so it probably exaggerates differences between layers. The slab's free faces can set its gap. The melt's height is fixed by an assumed volume for each oxide, which the added thickness mostly repeats.", "note": "This is one small glass. Its step scatters from glass to glass by 0.6 to 1.2 V, depending on the layer, so only the mean of many is a prediction. A state's shares are as our DFT code divides it among the atoms, and another division would give other shares.", "caution": "Some of these results are doubtful; see the notes after them.", "zero_of_the_shifts": "The blank only adds HfO₂ to HfO₂, which should shift nothing, yet its vacuum step lies 0.26 ± 0.05 V from that of the stack with no layer, for an unknown cause. So the zero of these shifts is unsure by about that much, and those from the blank were mostly more negative than the measured ones.", "threshold_shift_of_all_cells_V": {"mean": -0.314, "standard_error": 0.079, "cells": 126, "mean_from_the_stack_with_no_layer": -0.048}, "r2SCAN": {"vacuum_step_hafnia_less_silica_eV": -1.361, "slab_gap_eV": 3.406, "highest_filled_state_shares": {"Si": 0.0, "O": 0.94, "Hf": 0.04, "Tb": 0.02, "P": 0.0}, "lowest_empty_state_shares": {"Si": 0.0, "O": 0.45, "Hf": 0.55, "Tb": 0.0, "P": 0.0}, "threshold_shift_V": 0.2, "largest_force_left_eV_per_angstrom": 0.094, "dopants": {"P": {"effective_coordination_number": 4.41, "oxygen_bond_angstrom": 1.595, "share_of_its_oxygens_on_Si": 0.11, "share_of_its_oxygens_on_Hf": 0.67}, "Tb": {"effective_coordination_number": 5.31, "oxygen_bond_angstrom": 2.281, "share_of_its_oxygens_on_Si": 0.16, "share_of_its_oxygens_on_Hf": 0.8}}, "Si_O_Si_bridges": 45, "oxygens_on_one_Si": 6, "O_O_bonds": 0}, "structure_from_the_learned_potentials": {"cell_angstrom": [10.5, 10.5, 30.0], "elements": "Si Si O O Si O Si O Si Si O O O O O O Si O O Si O O Si O O O O O Si O O O O Si O O Si Si O O Si O Si Si O O Si Si O O O O O O Si O O O O O O O Si O O Si O Si Si O O Si O O O O O O Hf O Hf O O O Hf O O O O O O O Hf O O Hf O O O Hf O Hf Hf Hf Hf O Hf O Hf Hf O Hf O O O O O Hf O O Hf Hf O O Hf Hf O O O O O O O O O Hf Hf O O O Hf O Hf Hf O Tb Tb O O O P Tb P O O O O Tb O O O O O Tb Tb O", "tags": "0101000011100001110111100100111111100110000111000101011000111001111011102221111221112111112212221111212212212112212121122121211112111222112111121111111111111111111111", "positions_angstrom": [[4.026, 0.804, 6.229], [8.949, 4.22, 10.589], [7.85, 9.579, 5.382], [8.098, 5.461, 10.035], [6.425, 9.243, 6.14], [7.815, 1.216, 8.596], [9.622, 6.257, 6.058], [5.628, 2.714, 8.876], [7.56, 8.665, 13.22], [2.458, 2.861, 10.754], [0.807, 5.998, 12.043], [0.784, 2.546, 5.538], [5.471, 4.987, 5.589], [0.204, 5.222, 5.357], [9.85, 6.064, 7.676], [7.055, 7.598, 9.664], [6.898, 2.021, 9.687], [2.043, 9.953, 9.674], [6.724, 6.075, 7.65], [6.835, 6.071, 9.248], [10.244, 4.263, 9.62], [3.455, 3.98, 10.175], [0.473, 4.518, 12.611], [9.876, 7.841, 5.711], [8.093, 5.905, 5.548], [2.674, 8.041, 15.317], [2.8, 4.302, 5.477], [1.184, 4.244, 7.55], [8.358, 8.062, 10.523], [6.305, 1.207, 10.959], [1.407, 6.269, 9.415], [2.059, 1.955, 9.465], [7.678, 1.49, 13.394], [4.698, 4.06, 9.168], [5.553, 5.276, 9.796], [3.598, 0.368, 7.762], [8.024, 10.09, 8.506], [0.842, 6.978, 10.777], [5.127, 1.197, 13.348], [4.524, 2.376, 6.072], [1.084, 0.961, 5.841], [5.212, 10.276, 5.756], [9.383, 9.387, 5.952], [10.375, 10.181, 13.305], [9.408, 4.271, 12.149], [3.341, 2.079, 11.827], [1.238, 4.073, 5.938], [2.177, 0.593, 8.551], [4.113, 4.438, 7.73], [2.964, 1.286, 14.474], [6.049, 7.687, 5.742], [7.039, 7.958, 14.538], [2.629, 0.649, 5.36], [8.357, 9.619, 10.024], [6.498, 0.837, 12.538], [6.734, 9.429, 7.742], [9.28, 9.691, 7.558], [1.032, 0.646, 7.428], [7.97, 2.986, 10.383], [1.295, 3.462, 11.681], [1.858, 8.09, 11.305], [10.432, 10.447, 5.259], [4.257, 4.004, 6.172], [10.257, 1.014, 14.176], [8.005, 7.663, 12.043], [1.883, 9.685, 11.262], [0.455, 10.334, 11.792], [0.467, 5.274, 8.57], [3.555, 1.017, 12.988], [6.56, 9.722, 12.555], [3.089, 10.138, 12.254], [6.55, 6.152, 6.055], [5.405, 9.749, 23.929], [7.87, 8.33, 22.586], [2.855, 9.872, 24.042], [6.682, 1.419, 18.707], [1.683, 5.987, 16.716], [0.092, 1.138, 22.003], [2.588, 3.1, 18.484], [10.378, 9.9, 24.085], [9.706, 1.326, 23.732], [4.897, 6.49, 15.975], [0.11, 8.207, 22.06], [8.195, 7.601, 18.479], [9.474, 4.663, 23.599], [0.099, 7.555, 15.444], [2.087, 3.262, 16.524], [3.836, 6.652, 20.091], [3.662, 4.852, 18.304], [0.168, 4.644, 22.008], [2.966, 6.53, 23.97], [7.895, 4.478, 22.415], [5.063, 1.313, 19.795], [0.47, 2.989, 23.879], [8.339, 6.355, 24.06], [6.626, 9.934, 22.359], [8.984, 9.41, 13.616], [4.21, 1.934, 17.923], [5.346, 4.988, 21.919], [2.199, 6.43, 18.568], [5.434, 1.273, 22.123], [4.944, 8.388, 19.733], [4.11, 8.212, 23.48], [1.8, 2.985, 22.353], [8.297, 1.368, 15.322], [2.622, 8.239, 22.066], [1.511, 9.935, 22.436], [6.516, 6.763, 20.211], [4.162, 1.026, 23.733], [0.032, 1.238, 19.892], [6.411, 9.942, 20.309], [9.532, 8.005, 23.637], [0.279, 6.415, 23.941], [5.256, 8.313, 21.827], [2.7, 4.777, 22.125], [1.47, 2.806, 20.324], [5.687, 1.716, 24.741], [4.988, 5.06, 19.88], [1.196, 9.968, 20.325], [8.557, 2.935, 24.441], [6.836, 6.304, 22.542], [10.169, 4.547, 19.993], [7.945, 0.845, 23.011], [4.316, 3.139, 20.162], [4.229, 4.913, 23.634], [7.461, 10.183, 18.38], [9.016, 5.323, 18.449], [9.31, 2.774, 19.932], [1.03, 6.375, 20.308], [3.386, 2.99, 23.803], [3.849, 10.167, 19.667], [1.295, 1.212, 18.229], [0.978, 4.5, 18.514], [5.458, 6.742, 23.916], [2.64, 1.121, 22.211], [1.593, 6.439, 22.372], [4.703, 1.505, 15.907], [3.525, 8.079, 18.098], [5.918, 4.268, 24.421], [3.426, 10.331, 16.782], [4.603, 8.6, 16.291], [5.946, 8.808, 17.947], [2.222, 9.779, 18.306], [6.747, 2.783, 23.501], [6.654, 5.222, 18.541], [1.155, 1.448, 15.83], [6.334, 4.684, 16.25], [9.169, 10.236, 19.444], [8.733, 6.192, 20.543], [5.585, 10.213, 15.59], [1.239, 8.565, 15.324], [10.082, 8.201, 19.914], [7.832, 6.209, 19.185], [0.999, 9.705, 16.352], [4.599, 3.606, 15.422], [9.892, 7.562, 10.334], [1.011, 8.136, 18.377], [8.504, 7.765, 16.043], [8.31, 5.609, 15.878], [6.703, 2.309, 16.015], [9.661, 2.572, 16.155], [8.338, 10.198, 16.552], [0.869, 4.489, 14.18], [10.326, 4.703, 16.357], [3.069, 5.127, 15.394], [1.069, 9.239, 13.927]]}, "structure_after_r2SCAN": {"cell_angstrom": [10.5, 10.5, 30.0], "elements": "Si Si O O Si O Si O Si Si O O O O O O Si O O Si O O Si O O O O O Si O O O O Si O O Si Si O O Si O Si Si O O Si Si O O O O O O Si O O O O O O O Si O O Si O Si Si O O Si O O O O O O Hf O Hf O O O Hf O O O O O O O Hf O O Hf O O O Hf O Hf Hf Hf Hf O Hf O Hf Hf O Hf O O O O O Hf O O Hf Hf O O Hf Hf O O O O O O O O O Hf Hf O O O Hf O Hf Hf O Tb Tb O O O P Tb P O O O O Tb O O O O O Tb Tb O", "tags": "0101000011100001110111100100111111100110000111000101011000111001111011102221111221112111112212221111212212212112212121122121211112111222112111121111111111111111111111", "positions_angstrom": [[4.026, 0.804, 6.229], [8.923, 4.204, 10.564], [7.85, 9.579, 5.382], [8.094, 5.456, 10.01], [6.425, 9.243, 6.14], [7.815, 1.216, 8.596], [9.622, 6.257, 6.058], [5.628, 2.714, 8.876], [7.533, 8.489, 13.154], [2.498, 2.858, 10.769], [0.812, 5.944, 12.016], [0.784, 2.546, 5.538], [5.471, 4.987, 5.589], [0.204, 5.222, 5.357], [9.85, 6.064, 7.676], [7.064, 7.599, 9.65], [6.886, 2.002, 9.677], [1.95, 9.888, 9.584], [6.724, 6.075, 7.65], [6.828, 6.075, 9.241], [10.219, 4.255, 9.599], [3.465, 3.989, 10.177], [0.456, 4.454, 12.549], [9.876, 7.841, 5.711], [8.093, 5.905, 5.548], [2.724, 7.798, 15.148], [2.8, 4.302, 5.477], [1.184, 4.244, 7.55], [8.403, 8.025, 10.474], [6.301, 1.109, 10.896], [1.452, 6.218, 9.406], [2.13, 1.904, 9.516], [7.72, 1.285, 13.296], [4.704, 4.062, 9.162], [5.552, 5.279, 9.797], [3.598, 0.368, 7.762], [8.024, 10.09, 8.506], [0.877, 6.929, 10.756], [5.155, 1.017, 13.267], [4.524, 2.376, 6.072], [1.084, 0.961, 5.841], [5.212, 10.276, 5.756], [9.383, 9.387, 5.952], [10.351, 9.953, 13.245], [9.382, 4.251, 12.123], [3.39, 2.195, 11.923], [1.238, 4.073, 5.938], [2.177, 0.593, 8.551], [4.113, 4.438, 7.73], [2.998, 1.09, 14.412], [6.049, 7.687, 5.742], [6.98, 7.737, 14.435], [2.629, 0.649, 5.36], [8.383, 9.595, 10.014], [6.522, 0.668, 12.449], [6.734, 9.429, 7.742], [9.28, 9.691, 7.558], [1.032, 0.646, 7.428], [7.926, 2.979, 10.397], [1.243, 3.399, 11.596], [1.934, 8.015, 11.257], [10.432, 10.447, 5.259], [4.257, 4.004, 6.172], [10.284, 0.8, 14.086], [8.079, 7.542, 11.98], [1.834, 9.605, 11.165], [0.366, 10.13, 11.716], [0.467, 5.274, 8.57], [3.577, 0.963, 12.915], [6.568, 9.549, 12.442], [3.038, 10.186, 12.078], [6.55, 6.152, 6.055], [5.472, 9.416, 23.776], [7.938, 7.997, 22.434], [2.923, 9.54, 23.89], [6.757, 1.127, 18.617], [1.807, 5.715, 16.573], [0.155, 0.826, 21.851], [2.651, 2.805, 18.333], [10.446, 9.568, 23.933], [9.774, 0.993, 23.58], [4.934, 6.211, 15.819], [0.185, 7.867, 21.919], [8.264, 7.309, 18.342], [9.541, 4.331, 23.447], [0.163, 7.25, 15.303], [2.165, 2.992, 16.393], [3.927, 6.333, 19.941], [3.764, 4.528, 18.166], [0.23, 4.316, 21.86], [3.034, 6.198, 23.817], [7.962, 4.145, 22.263], [5.12, 1.006, 19.666], [0.538, 2.656, 23.726], [8.407, 6.023, 23.908], [6.694, 9.602, 22.207], [8.953, 9.21, 13.652], [4.271, 1.622, 17.808], [5.421, 4.655, 21.77], [2.293, 6.118, 18.421], [5.502, 0.941, 21.971], [5.026, 8.072, 19.571], [4.177, 7.88, 23.328], [1.867, 2.652, 22.201], [8.344, 1.146, 15.237], [2.69, 7.907, 21.914], [1.579, 9.603, 22.283], [6.586, 6.459, 20.048], [4.229, 0.693, 23.58], [0.098, 0.926, 19.746], [6.482, 9.606, 20.161], [9.599, 7.672, 23.485], [0.347, 6.083, 23.789], [5.318, 7.992, 21.676], [2.768, 4.445, 21.973], [1.527, 2.512, 20.175], [5.755, 1.384, 24.588], [5.075, 4.74, 19.73], [1.256, 9.647, 20.179], [8.625, 2.603, 24.289], [6.903, 5.972, 22.39], [10.249, 4.233, 19.842], [8.013, 0.513, 22.859], [4.39, 2.829, 20.052], [4.297, 4.58, 23.482], [7.523, 9.893, 18.261], [9.126, 5.058, 18.298], [9.382, 2.464, 19.754], [1.107, 6.048, 20.167], [3.454, 2.657, 23.651], [3.922, 9.848, 19.528], [1.371, 0.907, 18.1], [1.068, 4.218, 18.366], [5.526, 6.409, 23.764], [2.707, 0.789, 22.059], [1.661, 6.107, 22.219], [4.76, 1.248, 15.795], [3.612, 7.778, 17.947], [5.986, 3.936, 24.268], [3.475, 10.038, 16.637], [4.675, 8.334, 16.13], [6.026, 8.51, 17.773], [2.303, 9.466, 18.171], [6.815, 2.45, 23.349], [6.766, 4.895, 18.411], [1.19, 1.169, 15.752], [6.389, 4.445, 16.116], [9.242, 9.936, 19.301], [8.782, 5.85, 20.412], [5.645, 9.967, 15.441], [1.28, 8.286, 15.19], [10.147, 7.88, 19.768], [7.918, 5.909, 19.037], [1.035, 9.397, 16.242], [4.656, 3.322, 15.28], [9.946, 7.54, 10.281], [1.101, 7.813, 18.242], [8.55, 7.547, 15.887], [8.355, 5.401, 15.731], [6.752, 2.065, 15.932], [9.708, 2.341, 16.066], [8.397, 9.987, 16.454], [0.881, 4.339, 14.096], [10.38, 4.492, 16.233], [3.132, 4.847, 15.177], [1.063, 8.997, 13.811]]}, "notes_on_the_results": {"known_limit": "Where our DFT code holds a lanthanide's 4f shell in the core, it uses pslibrary's PAW files with an added f projector. That projector was set by agreement with VASP, so a repeat in VASP isn't wholly independent. "}, "run_times": ["melt and quench of 2 cells with the learned potential PET-MAD, 64 runs (166 atoms): 2,420 to 5,360 s each on 4 vCPUs (AMD EPYC, Intel Xeon).", "r²SCAN relaxation in our DFT code, 128 runs (166 atoms): 146 to 1,028 s each on 16 vCPUs (AMD EPYC, Intel Xeon).", "HSE06 single point in our DFT code, 4 runs (166 atoms): 544 to 955 s each on 16 vCPUs (AMD EPYC, Intel Xeon)."]}